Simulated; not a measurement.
{"formula": "Na3PuSb2Se6", "space_group": "C2/m", "property": "band gap", "method": {"name": "HSE06, without phonons or spin–orbit coupling", "program": "dft", "known_error": "We have no test on such magnets, and in our tests on four magnetic dioxides of actinides HSE06 missed the measured gap by 0.3 eV on average."}, "notes": ["Whether the gap is direct is judged in the zone of the magnetic cell, which is twice as large as the crystal's primitive cell and folds its bands.", "HSE06 with spin–orbit coupling isn't set up here for magnets.", "Spin–orbit coupling, which is left out, splits a partly filled f shell, and may change this gap markedly.", "The remaining notes are on the crystal's structure and ground state.", "A partly filled 5f shell has several states in r²SCAN, and a calculation can end in one that is up to 0.1 eV per atom above the lowest, with another gap and another ranking of the magnetic orders.", "r²SCAN puts the filled 5f levels of plutonium too high and the empty ones too low, so the real gap may be much wider than r²SCAN's.", "r²SCAN+rVV10 can choose the wrong magnetic order, or give one to a crystal that really has none."], "caution": "The crystal's structure or ground state is in some doubt; see the notes after the results.", "values": {"band_gap_eV": 1.97, "gap_type": "indirect", "least_direct_gap_eV": 2.13, "band_gap_with_spin_orbit_eV": null}, "structure": {"cell": {"a": 7.196, "b": 12.474, "c": 7.292, "beta": 109.16}, "sites": [["Na", "2a", 0, 0, 0], ["Na", "4g", 0, 0.3311, 0], ["Pu", "2d", 0, 0.5, 0.5], ["Sb", "4h", 0, 0.1666, 0.5], ["Se", "4i", 0.2416, 0, 0.7368], ["Se", "8j", 0.2473, 0.3308, 0.7357]], "relaxed_in": "r²SCAN+rVV10", "starting_structure": "a calculated one from the Alexandria database"}, "ground_state": {"method": "r²SCAN+rVV10", "program": "dft", "energy_above_hull_meV_per_atom": 15, "band_gap_eV": 1.04, "magnetic_order": "antiferromagnetic"}, "notes_on_the_results": {"notes": ["The remaining notes are on the crystal's structure and ground state.", "The ground state's moments on plutonium are the spins alone, without the orbital moments that spin–orbit coupling brings. The real moments on plutonium, and their order, may be quite different, or they may vanish."]}, "run_times": {"this_property": ["HSE06 single point with band energies, 2 runs (24 atoms, 18 k-points, bands at 7 k-points, spin-polarised): 23 to 68 min each on 32 vCPUs (Intel Xeon).", "PBEsol+U single point, 2 runs (24 atoms, 4 k-points, spin-polarised): 40 to 64 s each on 4 vCPUs (Intel Xeon).", "PBEsol+U search for the lowest filling of the orbitals (24 atoms, 4 k-points, spin-polarised, light settings): 9.3 min on 4 vCPUs (Intel Xeon).", "Together these used 50 vCPU-hours."]}}